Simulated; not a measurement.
{"formula": "RbK2Rh3F12", "space_group": "R-3m", "property": "effective masses", "method": {"name": "r²SCAN without spin–orbit coupling or phonons, as the bare bands' conductivity masses, averaged over each edge's carriers at 300 K", "program": "The DFT code and BoltzTraP2 26.3.1"}, "notes": ["A carrier's mass is the harmonic mean over directions.", "The distance to the next band is the least at one k-point, among the states within 0.1 eV of the edge.", "A density-of-states mass gives the effective density of states at 300 K, and can lie under the conductivity mass where a band isn't parabolic.", "Values are capped at 50 mₑ. A heavier mass is only rough, and the interpolation's noise can make it far too light.", "Coordinates of k are in the reciprocal axes of the conventional cell.", "The remaining notes are on the crystal's structure and ground state.", "In our tests on compounds of Rh, Ir, Pd, Pt or Au with oxygen or a halogen, the gap in r²SCAN was typically 30 to 50% narrower than HSE06's, which may itself be too wide."], "caution": "Some of these results are doubtful; see the notes after them.", "structure": {"cell": {"a": 7.332, "c": 18.406}, "sites": [["Rb", "3a", 0, 0, 0], ["K", "6c", 0, 0, 0.3737], ["Rh", "9d", 0.5, 0, 0.5], ["F", "18h", 0.1357, 0.8643, 0.1435], ["F", "18h", 0.1359, 0.8641, 0.7292]], "relaxed_in": "r²SCAN", "starting_structure": "a calculated one from the Alexandria database"}, "values": {"electron_mass_mₑ": 6.3, "electron_masses_by_direction_mₑ": {"in the ab plane": 4.2, "along c": "over 50"}, "electron_density_of_states_mass_mₑ": 14, "effective_density_of_conduction_states_at_300_K_per_cm3": 1.3e+21, "conduction_bottom_at": "Γ", "distance_to_the_next_conduction_band_eV": 0.0, "hole_mass_mₑ": 14, "hole_masses_by_direction_mₑ": {"in the ab plane": 11, "along c": 31}, "hole_density_of_states_mass_mₑ": 12, "effective_density_of_valence_states_at_300_K_per_cm3": 1e+21, "valence_top_at": "zone-boundary point k = (0, 0, 1.5)", "distance_to_the_next_valence_band_eV": 0.0}, "ground_state": {"method": "r²SCAN", "program": "dft", "energy_above_hull_meV_per_atom": 26, "magnetic_order": "none"}, "notes_on_the_results": {"notes": ["Electrons, whose edge lies at Γ: 4.25 mₑ in the ab plane and 300 along c, with a harmonic mean of 6.33. Their density-of-states mass, with all bands and valleys, is 14.2 mₑ. Two bands meet at the edge, to within 5 meV.", "The gap of these bands, 1.50 eV, is well under HSE06's with spin–orbit coupling, 3.17, but HSE06 can overstate the gaps of such compounds, so either may be the nearer."], "on_the_method": {"known_error": "We have no test on bands as narrow as its electrons' and holes', whose masses depend strongly on the functional, and whose real carriers often hop as small polarons."}}, "run_times": {"this_property": ["r²SCAN single point with band energies, 2 runs (18 atoms, 50 k-points): 9 s (bands at 1 k-point) and 15 s (bands at 32 k-points) on 4 vCPUs (Intel Xeon).", "r²SCAN single point with band energies, 3 runs (18 atoms, 50 k-points): from 23 s (bands at 188 k-points) to 54 s (bands at 320 k-points) on 16 vCPUs (Intel Xeon), summing to 1.8 min.", "BoltzTraP2, band interpolation and Boltzmann transport (18 atoms, 8 bands, 188 irreducible k-points): 5 s on 4 vCPUs (Intel Xeon).", "Together these used 31 vCPU-minutes."]}}